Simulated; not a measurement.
{"property": "adsorption energy", "adsorbate": "Ru(EtCp)2", "adsorbate_name": "bis(ethylcyclopentadienyl)ruthenium", "adsorbate_formula": "C14H18Ru", "surface": "W(110), with half a layer of O in threefold hollows (2×1)", "series": ["Adsorption of compounds of Ru on W(110), with half a layer of O in threefold hollows (2×1), changing the ligands", "Adsorption of Ru(EtCp)2 on metals with adsorbed O, changing the metal, with its usual cover of O"], "definition": "The energy of the slab with one adsorbate, less those of the relaxed clean slab and the free adsorbate, so that a negative one means binding. It has no zero-point, thermal or spin–orbit term.", "method": "Plane-wave PAW DFT, with a dipole correction and Gaussian smearing of 0.2 eV, extrapolated to none. r²SCAN+rVV10 relaxed the slabs at a cutoff of 570 eV with a Γ-centred 3×3 mesh. rev-vdW-DF2 and vdW-DF2 each relaxed the lowest structure and its references again, with no search of its own (so a looser form may be lower in it) and with the slab scaled to its own lattice, at 510 eV (570 for vdW-DF2). The free adsorbate is in a box, at Γ with 0.01 eV of smearing, relaxed from a conformer that the learned potential OrbMol chose. The DFT code's cutoffs are the middle of a smooth edge, and its single points have its search for lower electronic states. The slab's runs have no spin, and that with the adsorbate was tested for a magnetic state.", "slab": "The slab was cut from the bulk crystal, with 4 atomic layers. The lowest 2 are held at the bulk's places. Its cell has 64 W and 8 O, and one adsorbate on one side, which is 0.88 per nm².", "search": "The learned potential PET-MAD with D3 and another learned potential proposed poses from 240 starts and 48 further moves. DFT took a few steps in 14 trials, and went on to relax 4. The search was for the whole molecule, and didn't look for its reactions, whose products may lie much lower. A further search with PET-MAD, from 80 more starts, let the molecule's ligands slip on its metal, and DFT's trials include its best whole poses. Starts were put in contact, so a barrier may lie between the gas and a structure here.", "known_errors": "This sort of face wasn't checked against measurements. On others r²SCAN+rVV10 mostly bound small adsorbates too strongly, with mean errors of 23% for atoms, radicals and CO on bare metals, 31% for other molecules there and 41% on bare conducting compounds. Against the RPA on its own structures, on Cu, Ru, Mo and TiN, r²SCAN+rVV10 bound molecules more strongly by 0.42 eV on average (44%, in 38 cases), and atoms and radicals by 0.45 eV (12%, in 17). rev-vdW-DF2 did so by 21% and 13%. In 70 random cases, two searches that were at least as thorough as this one differed by over 0.05 eV in five (by up to 1.2 eV, or about 50%), and in a sixth only one of them found a minimum with the molecule whole. So a lower structure is missed in a few per cent or more. In 25 cases, 1.3 to 2 times the area moved the energy by 0.02 eV on average (1%), and 0.19 at most. On ten metallic faces two more held layers moved CO's and O's energies by 0.06 eV on average (2%), and by 0.13 at most.", "notes": ["Relaxed again without the slab, the molecule ended 0.01 eV below its first form in r²SCAN+rVV10, and the energies count from that lower one, which needn't be the lower in the other functionals."], "adsorption_energy_eV": {"r²SCAN+rVV10": -1.05, "rev-vdW-DF2": -0.84, "vdW-DF2": -0.77}, "agreement": "The 3 functionals agree on the sign. They span 0.28 eV, or 27% of r²SCAN+rVV10's value.", "log10_of_the_desorption_rate_per_s": {"about": "Only an estimate, which takes the binding energy for the barrier. Its prefactor of 1e16 per second is assumed, and could be off by two or three powers of ten. Each 0.1 eV of error in the energy is about another, and r²SCAN+rVV10 mostly binds too strongly, so the true rate is probably higher, and may lie outside the range. A reaction may come first.", "150 °C": {"r²SCAN+rVV10": 3, "range_over_the_functionals": [3, 7]}, "300 °C": {"r²SCAN+rVV10": 7, "range_over_the_functionals": [7, 9]}}, "in_r²SCAN+rVV10": {"geometry": {"about": "A bond here is a distance within 0.4 Å of the sum of two covalent radii, or 0.3 Å with H.", "binding": "No atom of it is within bonding distance of the surface, and it has no ordinary hydrogen bond.", "pair_that_comes_nearest_to_a_bond_ang": {"adsorbate C to surface W": 3.13}, "height_of_its_lowest_C_over_the_outermost_O_ang": 1.9, "its_most_changed_bonds_free_and_adsorbed_ang": {"Ru–C": [[2.179, 2.197], [2.175, 2.165], [2.179, 2.169], [2.184, 2.177]], "C–C": [[1.428, 1.445], [1.523, 1.519], [1.428, 1.432], [1.496, 1.498]]}, "largest_move_in_the_slab_but_for_H_ang": {"O": 0.06}, "shortest_distance_to_its_periodic_images_ang": 2.93}, "parts_of_the_energy_eV": {"straining_the_slab": 0.03, "straining_the_adsorbate": 0.08, "between_its_periodic_images_without_the_slab": -0.04, "joining_the_two_in_those_shapes": -1.12}, "rVV10's_term_within_the_whole_eV": -0.81, "bader_charges_e": {"net_on_the_adsorbate's_atoms": 0.08}, "dipole_of_the_free_adsorbate_debye": 0.44, "work_function_clean_and_covered_eV": [5.13, 4.39], "d_band_centre_of_the_clean_site_from_the_fermi_level_eV": {"W": -0.18}, "other_relaxed_structures": [{"binding": "Its H is near enough to the surface's W for a long or partial bond.", "closest_bonds": ["adsorbate H (which had bonds to 1 C) to surface W (which had 1 O among its neighbours), 2.56 Å"], "energy_from_the_same_zero_eV": -1.02}, {"binding": "No atom of it is within bonding distance of the surface, and it has no ordinary hydrogen bond.", "energy_from_the_same_zero_eV": -1.0}], "structure": {"about": "In Å, from the slab's nearest atom, with z along the outward normal.", "cell_ang": [[10.951, 0.0, 0.0], [-3.65, 10.325, 0.0], [0.0, 0.0, 32.0]], "adsorbate": ["Ru -2.18 -0.77 3.95", "C -0.46 -1.15 5.22", "C -0.64 0.26 5.09", "C 0.34 1.25 4.53", "C 1.24 0.71 3.44", "C -1.93 0.57 5.63", "C -2.54 -0.64 6.09", "C -1.62 -1.71 5.83", "H 0.40 -1.71 4.89", "H -0.22 2.12 4.15", "H 0.95 1.63 5.36", "H 1.88 -0.10 3.81", "H 1.90 1.49 3.05", "H 0.66 0.32 2.60", "H -2.37 1.56 5.69", "H -3.51 -0.73 6.55", "H -1.78 -2.75 6.06", "C -3.98 -1.24 2.76", "C -3.53 0.09 2.45", "C -4.29 1.37 2.57", "C -5.66 1.23 3.22", "C -2.21 -0.03 1.91", "C -1.83 -1.42 1.91", "C -2.94 -2.16 2.45", "H -4.94 -1.50 3.16", "H -3.68 2.11 3.10", "H -4.43 1.79 1.56", "H -5.57 0.83 4.23", "H -6.30 0.57 2.64", "H -6.15 2.20 3.28", "H -1.57 0.80 1.63", "H -0.87 -1.82 1.64", "H -2.99 -3.23 2.56"], "nearest_atoms_of_the_slab": ["O 0.00 0.00 0.00", "O -0.96 2.56 0.01", "O 0.85 -2.61 0.01", "O -5.54 -0.03 0.00", "O -6.45 2.56 0.01", "W -5.03 1.63 -1.14", "O -4.63 -2.61 -0.01", "W -1.50 -0.85 -1.15", "W -2.40 1.74 -1.20", "W -0.58 -3.43 -1.20", "O -3.71 -5.18 0.01", "W 0.46 1.63 -1.15", "W 1.37 -0.96 -1.15", "W -3.20 -3.54 -1.14", "W -4.12 -0.96 -1.14", "W -3.32 4.32 -1.19"]}}, "as_the_other_functionals_relaxed_it": {"rev-vdW-DF2": {"lattice_longer_by_percent": 0.3, "distance_from_its_H_to_W_ang": 2.79}, "vdW-DF2": {"lattice_longer_by_percent": 2.7, "distance_from_its_C_to_W_ang": 3.54}}, "orbital_levels_from_the_vacuum_eV": {"about": "An empty level within 1.2 eV of the vacuum is left out.", "r²SCAN+rVV10": {"free_adsorbate": {"highest_filled": -4.73}}}, "runs_below": "They are those on the slab with its adsorbate, and any that ran out of memory. The references' had like inputs, and are left out with their warnings. The first steps were stopped after six on purpose, which the DFT code can call a failure.", "run_times": ["run in the DFT code that needed more memory, 12 runs: 72 to 895 s each on 8 vCPUs (AMD EPYC, Intel Xeon).", "relaxations with a learned potential, and not DFT (105 atoms): 56 s on one shared H100.", "search for poses with the learned potential PET-MAD-S 1.6.0 and D3, 2 runs (105 atoms): 1,097 to 1,473 s each on 16 vCPUs (AMD EPYC, Intel Xeon).", "r²SCAN+rVV10 first steps from several poses in the DFT code, 4 runs (105 atoms): 1,233 to 1,855 s each on 16 vCPUs (AMD EPYC, Intel Xeon).", "r²SCAN+rVV10 relaxation, 4 runs (105 atoms): 723 to 1,307 s each on 16 vCPUs (AMD EPYC, Intel Xeon).", "r²SCAN+rVV10 single point, 2 runs (105 atoms): 632 to 1,293 s each on 32 vCPUs (AMD EPYC, Intel Xeon).", "r²SCAN+rVV10 single point, 3 runs (105 atoms): 287 to 903 s each on 16 vCPUs (AMD EPYC, Intel Xeon).", "rev-vdW-DF2 relaxation (105 atoms): 1,365 s on 8 vCPUs (Intel Xeon).", "rev-vdW-DF2 single point (105 atoms): 72 s on 16 vCPUs (AMD EPYC).", "vdW-DF2 relaxation (105 atoms): 843 s on 16 vCPUs (AMD EPYC).", "vdW-DF2 single point (105 atoms): 161 s on 16 vCPUs (Intel Xeon)."]}